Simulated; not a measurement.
{"title": "Diffusion of Re through V₂N, by V vacancies", "series": ["Guests in V₂N, on the V site", "Re in conducting nitrides, on a metal's site"], "method": "Plane-wave PAW DFT in our DFT code, in a neutral periodic cell of the ideal crystal, of fixed size, at 0 K, with no zero-point energy or spin–orbit coupling. The learned potentials PET-MAD-S 1.6 and PET-OMat-S 1.0 proposed starting structures, and give none of the values. r²SCAN relaxed them with quicker settings: a 2×2×2 k-mesh, a smearing of 0.2 eV, coarser grids, larger cores for a host's late metals, and plane waves that fade out around 390 eV. r²SCAN's energies are single points at those structures, on a 6×6×6 mesh (interpolated from a coarser one) with that cutoff at 510 eV and a search for lower electronic and magnetic states, and are extrapolated from a smearing of 0.1 eV to none. PBEsol, RPBE and optB86b-vdW gave single points on the coarse mesh, with spin only where r²SCAN has moments and with those structures stretched to each one's own lattice, and take r²SCAN's correction for the mesh.", "search": "As the barrier was high, each potential led a search of its own. In the one that is kept, the potential found 43 forms and tried 242 paths between them. Over both, r²SCAN made 42 relaxations, screened the saddles that could matter by single points, and made 17 climbing-image elastic bands, from bent starts. No saddle's vibrations were calculated. The search allows one vacancy, within 5.0 Å of the guest, and at most one host atom on a wrong site, so it leaves out clusters of vacancies. This is diffusion through the perfect lattice, while in a real film grain boundaries are often much faster.", "definitions": "The migration barrier is the highest saddle of the lowest path found on which the guest can travel without end, over the defect's lowest form. The pair has to travel as a whole, so the vacancy must also get round the guest, or leave it and come back. A binding energy is positive where the two attract. The activation energies are the highest saddle over the lone guest on its site, with and without the cost of making the vacancy, and hold at low temperature while few guests are paired. But where a vacancy costs less than the binding energy, most guests on these sites are paired in equilibrium, so the one with equilibrium vacancies counts from the pair, and equals the migration barrier. Clusters aren't allowed for. A guest that prefers another sort of site has to pay that difference too. A removed host atom goes to a reservoir at either of two limits. Each is where the host meets that pure element (body-centred cubic V; N₂ gas) or, if that comes first, where the other element's vacancies cost nothing. Each method has its own limits, which are named as in r²SCAN. These are outer bounds, which ignore antisites, the host's other compounds and any that the guest would form. A relaxation volume is by how much the defect would swell the crystal at a fixed shape (which the bulk modulus also assumes), and directions are on the conventional cell's three axes.", "known_errors": "Against measurements, the main method's activation energies with equilibrium vacancies, taken at a pure element's chemical potential or midway between the two and not at these records' narrower limits, were 51% off on average (2.25 eV, and at worst 101% too high, for Mo in MoSi₂) for 10 cases in TiC, ZrC, NbC, NiAl, MoSi₂, TiSi₂, CoSi₂ and TiN, and 9 were too high. That misses our mark for the values. The other functionals erred alike. The cell's size and the search's limits explain a part. The rest, which wasn't tested, is probably that real samples are off stoichiometry, and diffuse by clusters of defects or along boundaries. So diffusion in a real film may be many decades faster. The barrier wasn't checked apart from the other terms. In tests, a final mesh 1.6 times as dense moved 9 barriers by 0.01 eV on average (0.4% of their size, and 0.03 eV at most), and 21 vacancies' formation energies by 0.03 eV on average (1.4% of their size, and 0.13 eV at most). Cells of twice the size moved 14 barriers by 0.09 eV on average (3.0% of their size, and 0.39 eV at most), and 12 vacancies' formation energies by 0.07 eV on average (2.3% of their size, and 0.29 eV at most). VASP in our DFT code's place moved 7 barriers by 0.01 eV on average (0.3% of their size, and 0.02 eV at most), and 4 vacancies' formation energies by 0.01 eV on average (0.3% of their size, and 0.02 eV at most). The search can miss a lower path or form. Of 53 routes that a test searched again, twice as hard and with other potentials, 4 ended with a saddle or a resting form over 0.1 eV lower, and 2 with one that much higher, by up to 23% of the barrier. Binding energies are less sure in proportion. The denser mesh moved 7 of them by 0.03 eV on average (9% of their size, and 0.06 eV at most), and the larger cells moved 10 by 0.04 eV (10%, and 0.14 eV at most).", "host": {"name": "V₂N", "structure": "ε-Fe₂N type, a hexagonal metal with half its octahedral holes filled", "space_group": "P-31m (162)", "r²SCAN lattice constants, Å": [4.876, 4.876, 4.515], "r²SCAN bulk modulus, GPa": 287, "supercell": "108 sites, at least 10.75 Å from their images", "formation energy, eV per atom": {"r²SCAN": -1.1, "PBEsol": -1.12, "RPBE": -0.85, "optB86b-vdW": -1.1}, "r²SCAN mean Bader charges, e": {"V": 0.89, "N": -1.79}, "r²SCAN chemical potentials, in eV from the pure elements'": {"V-rich": {"V": 0.0, "N": -3.29}, "N-rich": {"V": -1.64, "N": 0.0}}}, "values": {"migration barrier, eV": {"r²SCAN": 2.81, "PBEsol": 2.8, "RPBE": 2.69, "optB86b-vdW": 2.64}, "vacancy's formation energy, eV": {"against pure V": {"r²SCAN": 2.77, "PBEsol": 3.0, "RPBE": 2.48, "optB86b-vdW": 2.88}, "V-rich": {"r²SCAN": 2.77, "PBEsol": 3.0, "RPBE": 2.48, "optB86b-vdW": 2.88}, "N-rich": {"r²SCAN": 1.13, "PBEsol": 1.31, "RPBE": 1.21, "optB86b-vdW": 1.23}}, "activation energy with equilibrium vacancies, eV": {"V-rich": {"r²SCAN": 5.12, "PBEsol": 5.36, "RPBE": 4.77, "optB86b-vdW": 5.09}, "N-rich": {"r²SCAN": 3.48, "PBEsol": 3.68, "RPBE": 3.5, "optB86b-vdW": 3.45}}, "binding energy of the lowest pair, eV": {"r²SCAN": 0.45, "PBEsol": 0.43, "RPBE": 0.4, "optB86b-vdW": 0.42}, "activation energy at a fixed concentration of vacancies, eV": {"r²SCAN": 2.36, "PBEsol": 2.36, "RPBE": 2.29, "optB86b-vdW": 2.22}, "r²SCAN binding energy of a pair 4.88 Å apart, partly with the quicker settings, eV": 0.02, "the path's highest hop that moves the guest": {"in which": "the guest moves 2.86 Å", "its top over the lowest pair, eV": {"r²SCAN": 2.81, "PBEsol": 2.8, "RPBE": 2.69, "optB86b-vdW": 2.63}}, "directions": "That barrier is for travel within the (0 0 1) plane or any equivalent. A vacancy that goes further than 5.0 Å from the guest wasn't tried, and might open more directions at that barrier.", "migration barrier in all three dimensions (an upper bound), eV": {"r²SCAN": 3.03, "PBEsol": 3.07, "RPBE": 2.86, "optB86b-vdW": 2.93}, "agreement": "r²SCAN, PBEsol, RPBE and optB86b-vdW put the migration barrier from 2.64 to 2.81 eV, a spread of 6% of r²SCAN's value."}, "rates": {"about": "Each is log₁₀ of a rate in s⁻¹, as ν exp(−E/kT) with that functional's energy. ν is 2.5 THz, the frequency in a sine-shaped well of the limiting hop's r²SCAN height, length and mass. That leaves out the entropy and the number of equivalent hops, which can add two or more decades, and an error of 0.1 eV is 0.75 decades at 400 °C.", "one pair's passages over the highest saddle": {"100 °C": {"r²SCAN": -25.5, "PBEsol": -25.4, "RPBE": -23.9, "optB86b-vdW": -23.2}, "400 °C": {"r²SCAN": -8.6, "PBEsol": -8.5, "RPBE": -7.7, "optB86b-vdW": -7.3}, "800 °C": {"r²SCAN": -0.8, "PBEsol": -0.7, "RPBE": -0.2, "optB86b-vdW": 0.0}}}, "the lowest form, in r²SCAN": {"form": "The guest is on a site of V, 0.05 Å from its centre. Empty site: V (2.8 Å from the guest).", "guest's nearest atoms' distances, Å": {"N": [2.02, 2.02, 2.02]}, "guest's Bader charge, e": 0.01, "guest's Bader volume, Å³": 17.1, "guest's moment, μB": 0.0, "relaxation volume, Å³": -1.2, "atoms around the guest (x y z from it, Å)": "N -0.82 -1.45 -1.14; N 1.66 -0.02 -1.14; N -0.82 1.41 1.19; V -1.64 -0.07 -2.24; V 0.88 1.39 -2.24; V -0.06 -2.78 0.05; V 2.44 -1.34 0.06; V 0.80 -1.39 2.28; V -2.43 -1.38 0.07; V 2.41 1.42 0.07; V 0.84 1.40 2.27; V -1.64 -0.03 2.27; V -2.45 1.40 0.05; V 0.02 2.82 0.05; N 1.61 -2.79 1.15; N 1.63 2.81 -1.10; N -3.25 -0.01 -1.11"}, "the highest saddle, in r²SCAN": {"on a hop in which": "the guest moves 2.86 Å", "guest's nearest atoms' distances, Å": {"V": [2.36, 2.51, 2.55, 2.63, 2.94, 2.95, 2.98], "N": [2.36, 2.51]}, "guest's Bader charge, e": -0.53, "guest's Bader volume, Å³": 21.3, "guest's moment, μB": 0.48, "relaxation volume, Å³": -0.5, "atoms around the guest (x y z from it, Å)": "V 1.25 2.00 -0.04; N -1.95 -0.84 1.02; N 0.42 -2.22 -1.10; V -0.47 -0.87 2.31; V -0.37 -0.94 -2.35; V -1.21 -2.33 -0.01; V -0.39 1.92 -2.19; V -0.36 1.92 2.21; V 2.02 0.49 2.14; V 2.03 0.53 -2.26; N -2.07 1.98 -1.20; N 2.92 -0.91 1.11; N 0.41 0.54 -3.32; N 0.43 0.52 3.36"}, "path": {"about": "Energies here are r²SCAN's with the quicker settings, over form A, which is the lowest with the final ones. These hops can be repeated without end, and each round advances the guest by 2.44 Å along [1 0 0] on average.", "forms": {"A": {"energy, eV": 0.0, "form": "The guest is on a site of V, 0.05 Å from its centre. Empty site: V (2.8 Å from the guest)."}, "B": {"energy, eV": 0.29, "form": "The guest is on a site of V, 0.06 Å from its centre. Empty site: V (2.8 Å from the guest)."}, "C": {"energy, eV": 0.55, "form": "The guest is on a site of V, 0.13 Å from its centre. Empty or shared sites: N (2.0 Å from the guest), V (2.9 Å from the guest). An atom of N (3.7 Å from the guest) lies off the sites, 1.89 Å from an atom of V."}, "D": {"energy, eV": 0.85, "form": "The guest is on a site of V, 0.03 Å from its centre. Empty or shared sites: N (2.0 Å from the guest), V (2.8 Å from the guest). An atom of N (3.7 Å from the guest) lies off the sites, 1.93 Å from an atom of V."}, "E": {"energy, eV": 0.86, "form": "The guest is on a site of V, 0.04 Å from its centre. Empty or shared sites: N (2.0 Å from the guest), V (2.8 Å from the guest). An atom of N (3.6 Å from the guest) lies off the sites, 1.93 Å from an atom of V."}}, "hops": [{"from": "A", "to": "B", "in which": "an atom of V moves 2.78 Å", "top, eV": 2.66}, {"from": "B", "to": "C", "in which": "an atom of N moves 2.06 Å", "top, eV": 2.75}, {"from": "C", "to": "D", "in which": "an atom of V moves 2.57 Å", "top, eV": 2.29}, {"from": "D", "to": "E", "in which": "the guest moves 2.86 Å", "top, eV": 2.82}, {"from": "E", "to": "D", "in which": "an atom of V moves 2.82 Å", "top, eV": 2.34}, {"from": "D", "to": "C", "in which": "an atom of V moves 2.57 Å", "top, eV": 2.29}, {"from": "C", "to": "B", "in which": "an atom of N moves 2.06 Å", "top, eV": 2.75}, {"from": "B", "to": "A", "in which": "an atom of V moves 2.78 Å", "top, eV": 2.66}]}, "run_times": ["r²SCAN relaxation of the perfect supercell, in our DFT code (108 atoms): 55 s on 16 vCPUs (AMD EPYC).", "r²SCAN single points at the full cutoff, on the fine mesh with a search for lower electronic states, and on the coarse mesh, in our DFT code, 2 runs (107 to 108 atoms): 657 to 684 s each on 16 vCPUs (AMD EPYC).", "single points in PBEsol, RPBE, optB86b-vdW, in our DFT code, 2 runs (107 to 108 atoms): 103 to 105 s each on 8 vCPUs (AMD EPYC).", "relaxations of a reference crystal or molecule in each functional, in our DFT code, 8 runs (1 to 9 atoms): 7 to 49 s each on 8 vCPUs (AMD EPYC).", "a search for forms and paths with the learned potential PET-MAD-S 1.6, which only proposes structures (107 atoms): 918 s on 8 vCPUs (Intel Xeon).", "a stretch of the search for the lowest path, which is many r²SCAN relaxations and elastic bands, in our DFT code, 2 runs (107 atoms): 506 to 605 s each on one H100.", "a search for forms and paths with the learned potential PET-OMat-S 1.0, which only proposes structures (107 atoms): 1,917 s on 8 vCPUs (Intel Xeon).", "r²SCAN single points at the full cutoff, on the fine mesh with a search for lower electronic states, and on the coarse mesh, in our DFT code, 8 runs (107 to 108 atoms): 31 to 44 s each on one H100.", "single points in PBEsol, RPBE, optB86b-vdW, in our DFT code, 2 runs (107 to 108 atoms): 12 to 73 s each on one H100.", "a search for single sites' forms with the learned potential PET-MAD-S 1.6, which only proposes structures, 2 runs (107 to 108 atoms): 83 to 533 s each on 4 vCPUs (AMD EPYC).", "r²SCAN relaxations of one site, in our DFT code, 2 runs (107 to 108 atoms): 199 to 436 s each on 8 vCPUs (AMD EPYC, AMD EPYC 9755)."]}